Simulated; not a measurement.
{"formula": "Y2Se3", "space_group": "C2/c", "property": "band gap", "method": {"name": "HSE06, without phonons or spin–orbit coupling, but for the values that name the coupling", "program": "dft", "known_error": "In our tests on 150 semiconductors to which it gave 1 to 4 eV, HSE06 missed the measured gap by 0.3 eV on average, and was up to about 1 eV too narrow in ionic ones."}, "notes": ["The change that spin–orbit coupling makes to the gap is from HSE06 made self-consistent with it.", "In our tests on 16 gaps under 4 eV, HSE06 with the coupling was 0.2 eV narrower than measured on average, and it can be 1 eV narrower in an ionic crystal.", "Coordinates of k are in the reciprocal axes of the conventional cell."], "caution": "The crystal's structure or ground state is in some doubt; see the notes after the results.", "values": {"band_gap_eV": 2.07, "gap_type": "indirect", "valence_top_at": "Γ", "conduction_bottom_at": "zone-boundary point k = (0, 1, 0)", "least_direct_gap_eV": 2.13, "least_direct_gap_at": "zone-boundary point k = (0, 1, 0)", "band_gap_with_spin_orbit_eV": 1.94, "least_direct_gap_with_spin_orbit_eV": 2.12}, "structure": {"cell": {"a": 7.128, "b": 12.077, "c": 7.018, "beta": 109.61}, "sites": [["Y", "4e", 0, 0.2429, 0.25], ["Y", "4e", 0, 0.5864, 0.25], ["Se", "4c", 0.25, 0.25, 0], ["Se", "8f", 0.2352, 0.4133, 0.4979]], "relaxed_in": "r²SCAN+rVV10", "starting_structure": "a calculated one from the Alexandria database"}, "ground_state": {"method": "r²SCAN+rVV10", "program": "dft", "energy_above_hull_meV_per_atom": 24, "band_gap_eV": 1.64, "magnetic_order": "none"}, "notes_on_the_results": {"notes": ["The remaining notes are on the crystal's structure and ground state.", "The crystal lies 24 meV per atom above another structure of this formula, one from the Materials Project in space group Fddd."]}, "run_times": {"this_property": ["HSE06 single point with band energies, 2 runs (10 atoms): 18 s (18 k-points, bands at 5 k-points) and 22 s (36 k-points, bands at 4 k-points) on 16 vCPUs (AMD EPYC).", "r²SCAN+SOC single point with band energies (10 atoms, 3×3×3 k-mesh, with a search for the band edges over many further k-points): 11 s on 16 vCPUs (AMD EPYC).", "HSE06+SOC single point with band energies (10 atoms, 18 k-points, bands at 1 k-point): 63 s on 16 vCPUs (AMD EPYC).", "r²SCAN single point, 2 runs (10 atoms): 9 s (32 k-points) and 19 s (135 k-points) on 4 vCPUs (AMD EPYC).", "r²SCAN single point with band energies, 2 runs (10 atoms, 32 k-points): 14 s (bands at 18 k-points) and 26 s (bands at 65 k-points) on 4 vCPUs (AMD EPYC).", "Together these used 35 vCPU-minutes."]}}